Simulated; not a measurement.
{"formula": "PtGa2Al8", "space_group": "C2/m", "property": "relaxed structure and formation energy", "method": {"name": "r²SCAN", "program": "dft", "known_error": "On alloys and other crystals with few anions or none in our tests, it missed measured formation enthalpies by 0.05 eV per atom and volumes by 1.5% on average. Its competing phases and elements may have used any of our builds. Put on one zero, their energies agreed within 0.13 meV per atom in nine of ten, but about one magnetic run in fifty ended in another state."}, "notes": ["The values with spin–orbit coupling rest on a further run, with no atom moved. All the others leave it out.", "The hull is built from a list of measured and predicted phases of these elements, in the same method. Most of those were relaxed by a learned potential and then loosely by DFT, which in a few left the potential's cell as it was.", "In our tests the cohesive energies of 22 transition metals missed by 0.4 eV per atom on average, and a compound carries its elements' errors in proportion.", "The states at the Fermi level are averaged over about 0.1 eV.", "A label such as Al1 counts that element's sites, in the structure's order.", "The formation energy is relative to fcc Pt, α-Ga and fcc Al.", "Our list of phases has no other structure of this formula, so none was compared."], "values": {"formation_energy_eV_per_atom": -0.163, "energy_above_hull_meV_per_atom": 137, "cohesive_energy_eV_per_atom": 3.81, "band_gap_eV": 0.0, "states_at_fermi_level_per_eV_per_atom": 0.28, "unenhanced_sommerfeld_coefficient_mJ_per_K2_per_mol_of_atoms": 0.65, "density_g_per_cm3": 4.83, "volume_Å3_per_atom": 17.2, "magnetic_order": "none", "formation_energy_with_spin_orbit_eV_per_atom": -0.162, "band_gap_with_spin_orbit_eV": 0.0, "states_at_fermi_level_with_spin_orbit_per_eV_per_atom": 0.28, "dimensions_of_bonding": 3, "is_polar": false, "nearest_neighbours_Å": {"Pt–Al": 2.48, "Al–Al": 2.63, "Ga–Al": 2.64}, "neighbours": {"Pt": "8 Al (2 at 2.48, 2 at 2.56 and 4 at 2.61 Å) [cube]", "Ga": "9 Al at 2.64 to 3.05 Å", "Al1": "1 Pt at 2.48 Å, 2 Ga at 2.67 Å and 7 Al at 2.73 to 2.92 Å", "Al2": "1 Pt at 2.56 Å, 3 Ga (2 at 2.64 and 1 at 3.05 Å) and 7 Al at 2.73 to 3.23 Å", "Al3": "8 Al at 2.63 to 2.99 Å and 2 Ga at 2.66 and 2.99 Å", "Al4": "2 Pt at 2.61 Å, 6 Al at 2.72 to 3.23 Å and 2 Ga at 2.81 and 2.91 Å"}, "shortest_distances_of_other_pairs_Å": {"Ga–Ga": 3.64}, "lowest_mixture_of_other_formulas": [{"formula": "PtGaAl4", "space_group": "I4_1/amd", "share_of_atoms": 0.545, "formation_energy_eV_per_atom": -0.55, "structure_is_from": "Alexandria"}, {"formula": "Al", "share_of_atoms": 0.364}, {"formula": "Ga", "share_of_atoms": 0.091}], "energy_above_that_mixture_meV_per_atom": 137}, "structure": {"cell": {"a": 15.749, "b": 4.443, "c": 5.467, "beta": 98.46}, "sites": [["Pt", "2a", 0, 0, 0], ["Ga", "4i", 0.3388, 0, 0.4651], ["Al", "4i", 0.1238, 0, 0.7667], ["Al", "4i", 0.1473, 0, 0.272], ["Al", "4i", 0.2928, 0, 0.9763], ["Al", "4i", 0.5025, 0, 0.7501]], "relaxed_in": "r²SCAN", "before_relaxation": {"source": "a calculated one from the Alexandria database", "space_group": "C2/m", "cell": {"a": 16.142, "b": 4.309, "c": 5.665, "beta": 101.02}, "sites": [["Pt", "2a", 0, 0, 0], ["Ga", "4i", 0.322, 0, 0.4285], ["Al", "4i", 0.1213, 0, 0.7815], ["Al", "4i", 0.1412, 0, 0.2935], ["Al", "4i", 0.2928, 0, 0.9311], ["Al", "4i", 0.4911, 0, 0.7343]]}}, "notes_on_the_results": {"notes": ["DFT reaches this structure both by itself and after a learned potential has taken the relaxation's first steps. No distortion of lower symmetry was looked for, except any that an order of spins or orbitals brings, so the crystal may be unstable against one.", "No moments survive from a start with parallel spins."]}, "run_times": {"relaxation_and_ground_state": ["The learned potential PET-MAD, first guess at the structure, which DFT may not use (11 atoms): 10 s on 4 vCPUs (Intel Xeon).", "r²SCAN single point, 3 runs (11 atoms): from 8 s (196 k-points, light settings) to 12 s (48 k-points, spin-polarised) on 4 vCPUs (AMD EPYC), summing to 31 s.", "r²SCAN single point, 2 runs (11 atoms): 10 s (196 k-points, spin-polarised, light settings) and 12 s (540 k-points) on 16 vCPUs (AMD EPYC).", "r²SCAN relaxation, 2 runs (11 atoms): 8 s (100 k-points, 8 steps) and 14 s (216 k-points, 7 steps) on 16 vCPUs (AMD EPYC).", "r²SCAN single point with band energies (11 atoms, 240 k-points, bands at 341 k-points): 11 s on 16 vCPUs (AMD EPYC).", "r²SCAN single point with density of states (11 atoms, 120 k-points, 960-point k-mesh for the density of states): 9 s on 16 vCPUs (AMD EPYC).", "r²SCAN+SOC single point with density of states (11 atoms, 120 k-points, 960-point k-mesh for the density of states): 29 s on 16 vCPUs (AMD EPYC).", "Together these used 28 vCPU-minutes."]}}